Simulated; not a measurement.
{"film": "Ru", "face": "Ru(10-15)", "precursor": "Ru(dmpd)2", "co_reactants": ["NH3"], "abbreviations": {"dmpd": "2,4-dimethylpentadienyl, C7H11", "Hdmpd": "2,4-dimethyl-1,3-pentadiene, C7H12"}, "about": "A calculated cycle of thermal atomic layer deposition (ALD), in growth on one face of the film itself, so it says nothing of nucleation on another material. Its values are calculated, and use a measurement only where they say so. The precursor and the process may never have been tried, and volatility wasn't calculated. * marks an adsorbed species, (g) a gas and (s) a solid. Formulas show which atoms are joined, and no multiple bonds.", "caveat": "In rev-vdW-DF2's tests of this slab with Cl, CO and an adatom, a finer k-mesh than the energies' moved an energy of adsorption by up to 0.01 eV (0.6%), a wider cell (where the site was the same) by 0.01 eV (0.6%), and more held layers by 0.13 eV (7.0%), where the percentages are of those energies' mean size.", "series": ["Thermal ALD on Ru(10-15) with NH3, in which the metal's precursor changes", "Thermal ALD on Ru(10-15) from Ru(dmpd)2, in which the co-reactant changes", "Thermal ALD from Ru(dmpd)2 and NH3, in which the film or its face changes"], "conditions": "Ru(dmpd)2 at 10 Pa for 2 s, then NH3 at 100 Pa for 10 s, each followed by 5 s in vacuum.", "method": {"slab": "The slab was cut from the crystal at rev-vdW-DF2's lattice (a = 2.711, c = 4.276 Å), and is 7.2 Å thick, with its lowest 50% of atoms held. It has narrow (0001) terraces, between steps of both close-packed sorts.", "dft": "Plane-wave PAW DFT in our DFT code. Each adsorbed fragment and each step was calculated alone on a slab about 11 to 14 Å wide. Learned potentials proposed poses and paths, and rev-vdW-DF2 gave the structures and the adsorbates' harmonic vibrations. r²SCAN+rVV10, optB88-vdW and RPBE are single points on those. optB88-vdW is close kin to rev-vdW-DF2, so their agreement shows little. RPBE has no dispersion, and can leave a molecule unbound on those structures, which acts as a false barrier to its landing, so its kinetics means little for bulky precursors.", "network": "The steps were listed by rule: the loss of each ligand, the scissions of small fragments, chosen transfers of H and of ligands, and the ways to volatile products. A step outside that list may be faster. A metal complex or silane that any of our cycles doses is taken only in the pose in which it lands, even where a step makes it on the face. Some have a form that is lower by 0.2 to about 2 eV, so such a step can be far too slow. A larger ligand breaks down only by the one or two routes that a rough search with the learned potential PET-MAD found easiest, and takes H in one order. That choice matters: for one Ru precursor, adding other cycles' carbon fragments cut the growth 7 to 600 times, and the precursor's own deposition thousands of times.", "rates": "Harmonic transition-state theory, on the adsorbates' own modes less a saddle's lowest, with those under 50 cm⁻¹ raised to that, and ideal gases with their full entropy. There's no tunnelling, and equivalent paths count once. Diffusion and a molecule's landing in its adsorbed state are assumed to have no barrier. An atom joins or leaves a solid, with no barrier, as a bare adatom. On a flat face a lone one usually lies well above the solid, so the last ligand may leave more easily at a real step or island. A metal atom can also do so with one of the face's O, as at a kink, and in a further run with one halogen. Either can give etching, which may or may not be real. Where DFT's layers of a compound film's own elements, or of Al or Zn, gather into islands, atoms also pass straight between those and the solids, which can speed etching as well as growth, though a step's values are a lone adatom's. Other atoms first have to leave theirs.", "simulation": "Our own mean-field rate equations, with 15 sites a nm² and nothing fitted to measurements, ran from the clean face for up to 100 cycles. Residues can go on building up for thousands, so even a growth that isn't marked as still changing may later fall, or stop. By-products never return, one with a metal, Si or B but no C or H leaves no faster than its vapour pressure in that functional allows (where it isn't also a reactant, and the calculated solids and 100 Pa of O2 can make it up; RPBE's is often many powers of ten above the others', and can give false etching), and the face keeps its structure. In a cycle, residues stay on top and block the face, and a solid that their chemical potentials favour is only noted. The precursor was also run by itself, on the steps that all its cycles on this face share, and once more with its metal's carbides, nitrides, oxides and phosphides free to grow and one atomic layer of the film within reach. Any carbon of its own can also become graphite, with no barrier, in a third such run, and in no other. In those three its own O, and its N except on a nitride, are crowded as its other fragments are. No other solid has a surface of its own, so the model can miss the growth of an oxide that ends a real window. The cycles ended sooner only where they repeated exactly, or were very slow to integrate. Any others are marked as still changing if their deposit varied by over 5% plus 0.005 atoms a nm² in the last 30, unless they swing. A swing's mean can depend on the time steps. Bare foreign adatoms that are under 1e-20 a site name no solid, unless the face also holds islands of them, or bare carbon chains.", "crowding": "A fragment's binding weakens as in DFT's layers of it, or of one with the same two or more atoms other than H, and steeply beyond the densest, which a small cell can make too sharp for a large ligand. Any other, and NH3, is raised by the layer's spreading pressure times its van der Waals footprint, and if it's volatile by at most its binding. Any attraction in DFT's layers is left out, unless single atoms gather into islands. A gas with a calculated vapour pressure counts as volatile above 1e-4 Pa, a sharp switch that can itself start or stop the growth. Only this cycle's own layers lend their curves, so another cycle on this face may crowd the same fragment differently. A molecule that may lie on top of the layer takes almost no room, so one that evaporates slowly can pile up past a layer. A metal complex's saddle is raised as its reactants are, and any other by the mean of its two sides. There are no hydrogen bonds between unlike species, so NH3 and H2O are hindered too much. In 5678 of our rev-vdW-DF2 calculations of a fragment or a saddle in a layer of another, made after this rule was chosen, the mean rise was 0.52 eV, and 0.80 eV by this rule, whose mean error was 0.50 eV (77% of the rises' mean size). 40% of those layers were of O, CO, Cl or F, and 75% on pure metals. A full layer can jam, since a step's products need their whole size in it, which can give a false lack of growth. Growth can be very sensitive to those sizes: making one residue 7% smaller cut one cycle's a hundredfold, and giving fragments that differ only in H their own sizes, in place of one, moved some onsets by over 200 K, in several functionals alike. The model also assumes that H crowds only H, that bare metal atoms crowd only each other, that a co-reactant's own O, N, halogen, Si, B, Al or Zn species crowd only each other (but for O beside a halide or oxide precursor), and that all the rest crowd each other. In DFT's layers those groups do crowd each other. The assumption stands in for a real layer's defects and for reactions on top of it, so the groups' amounts can add up to more than a real face holds. One further run has a single group. Where a layer was calculated in two cells, and its lone fragment binds more strongly in the wider one than in the narrower, that gain is left out, as is any smaller repulsion."}, "checks_against_measurements": ["This model missed our pass mark against published processes (70% of each outcome right, and temperatures within 50 K, better than guessing their median and 75% in order). So did an earlier version, whose cases guided its changes. It ran at its own doses, on flat faces, and is fitted to no case, but wasn't built blind to any. Growth counted, self-limited or not, at any temperature that the paper tried, unless one foreign solid stayed favoured. The figures are rev-vdW-DF2's. Its new cases are too few for a pass. Of 6 processes that grew the metal, it grew it in 3, but all of those are just old cases with one more dose. In 6 that grew an oxide or a nitride, it grew no metal, but nothing else either. For 7 precursors, its temperatures of decomposition were a mean 219 K from the published ones (42% of the absolute temperature; +162 K with its sign), or 120 K (23%; +40 K) if their carbon can become graphite, against 85 K for guessing their median. Many of the published ones are only upper bounds, and one is disputed. On the old cases, which are no test of the changes, it grew the metal in 19 of the 24 that did (RPBE in 4, and rev-vdW-DF2 in 2 if every adsorbate crowds every other), and wrongly in 3 of the 11 that didn't. It was off by 78 K (16%; +58 K) in 18 lowest reported temperatures of growth, against 47 K for guessing, and by 267 K (50%; +255 K) in 8 of decomposition, or 126 K (24%; +37 K) with graphite, against 86 K. Temperatures outside 50 to 650 °C count as those ends, and without graphite 9 of the 15 precursors didn't decompose below 650 °C. Most of the processes that grew the metal burn the ligands of Ru, Rh or Ir, and none confirms the model's growth from a chloride, or of a silicide or an aluminide.", "Against the tabulated enthalpies of 26 whole reactions of 12 precursors (halides, carbonyls and RuO₄), for each molecule of precursor, the mean absolute error was 1.57 eV (47% of the mean size) in rev-vdW-DF2, 1.59 (47%) in r²SCAN+rVV10, 1.94 (57%) in optB88-vdW and 1.76 (52%) in RPBE. Every one was too far uphill in every method, so the methods' spread doesn't show this error. VASP repeated three of them in all but RPBE, and was a further 0.05 to 0.36 eV uphill (2% to 13% of the error). In rev-vdW-DF2, 93 differences between them of over 0.3 eV (5.1 on average) were 15% off, and 95% had the right sign. So rev-vdW-DF2 missed our pass mark (0.5 eV and 15%). For 3 that burn two precursors' ligands, the mean absolute error was 5.53 eV (8.9% of the mean size) in rev-vdW-DF2, 4.46 (7.1%) in r²SCAN+rVV10, 5.67 (9.1%) in optB88-vdW and 4.88 (7.8%) in RPBE. So rev-vdW-DF2 missed our pass mark (the same).", "Against 15 barriers of small molecules on Ru, Rh, Ir and NiAl, derived from measurements (three are those of functionals that match molecular beams, one of them RPBE), the mean absolute error was 0.41 eV (46% of the mean size) in rev-vdW-DF2, 0.50 (55%) in r²SCAN+rVV10, 0.35 (39%) in optB88-vdW and 0.16 (18%) in RPBE. On average rev-vdW-DF2 put the 7 from the gas 0.56 eV (77%) too low, the 5 splittings on the surface 0.29 eV (31%) too low and the 3 recombinations 0.28 eV (22%) too high. In rev-vdW-DF2, 29 differences between them of over 0.2 eV (0.87 on average) were 58% off, and 86% had the right sign. So rev-vdW-DF2 missed our pass mark (0.2 eV and 25%, with differences under 50% off and 85% right in sign). RPBE met it. Trends between faces are barely tested. No measured case had a halogen, a precursor or a large ligand, or was on Mo or a silicide.", "Against 9 binding energies of H, O and small molecules on Ru, Rh and Ir, derived from measurements, the mean absolute error was 0.33 eV (29% of the mean size) in rev-vdW-DF2, 0.49 (43%) in r²SCAN+rVV10, 0.33 (29%) in optB88-vdW and 0.29 (25%) in RPBE. In rev-vdW-DF2, all of them were too strong. RPBE's error is mostly that of NH₃ and two alkanes, which it binds too weakly or not at all. In rev-vdW-DF2, 7 differences between them of over 0.2 eV (0.61 on average) were 25% off, and 100% had the right sign. So rev-vdW-DF2 missed our pass mark (0.2 eV and 25%, with differences under 50% off and 85% right in sign). Trends between faces are barely tested. No measured case had a halogen, a precursor or a large ligand, or was on Mo or a compound."], "this_network": {"fragments": 72, "steps": {"with a saddle": 94, "with no saddle on their lowest proposed path": 1, "with an estimated top": 2}, "layers": 12}, "how_steps_are_given": "Each functional's list is the reaction energy and the barrier (electronic, in eV), and log10 of the rate constant per second at 200, 300 and 400 °C. All are for the bare face, and count from reactants that lie apart, so crowding changes them. A rate is the constant times each reactant's coverage, and a landing's is for one site at its dose's pressure. The bonds and the prefactor are rev-vdW-DF2's, and the prefactor goes with the electronic barrier at 300 °C. The lists of fastest steps rank only scissions, chosen transfers and desorption, and not additions or most other reverse steps, which may be faster.", "cycle": {"simulation": "rev-vdW-DF2's at 475 °C", "outcome": "self-limited growth, with solid C favoured", "its last cycle's balance for each Ru atom, to two figures, without traces but with side reactions, which an endless supply of gas can make huge": "Ru(dmpd)2(g) + 2.4e+06 NH3(g) → Ru(s) + 14 HCN(g) + 3.7e+06 H2(g) + 1.2e+06 N2(g)", "route": "One closed route along that cycle's net flows, for one unit of Ru. Others run beside it, so its net reaction needn't be the balance.", "net": {"reaction": "Ru(dmpd)2(g) + 14 NH3(g) → Ru(s) + 14 HCN(g) + 25 H2(g)", "electronic energy, and free energy at 200, 300 and 400 °C with each gas at 1 bar, in eV": {"rev-vdW-DF2": [30.91, 9.79, 6.58, 3.31], "r²SCAN+rVV10": [34.57, 13.46, 10.24, 6.97], "optB88-vdW": [29.41, 8.29, 5.08, 1.81], "RPBE": [28.58, 7.46, 4.25, 0.97]}, "agreement": "The functionals agree on the sign at 300 °C, where they differ by up to 5.99 eV, or 92% of its mean size.", "by_other_methods": {"about": "Enthalpy at 298 K, partly from measurement. The gases and the solid's free atoms are in each method, in Gaussians, with rev-vdW-DF2's vibrations. The atoms condense by their elements' measured enthalpies of sublimation (CRC Handbook, 2000), and a compound forms from its elements in rev-vdW-DF2. It has no spin–orbit coupling, whose lowering of a heavy atom would put deposition further downhill. No rate or simulation uses it. Against the tabulated enthalpies of 12 reductions of gaseous halides and oxides by H₂, the mean absolute error was 0.46 eV (20% of the mean size) in ωB97M-V, 0.55 (23%) in ωB97M(2) and 0.35 (15%) in CCSD(T). So ωB97M-V missed our pass mark (0.5 eV and 15%). On the 26 reactions by which the slabs' methods were checked, the mean absolute error was 0.72 eV (21% of the mean size) in ωB97M-V, 0.85 (25%) in ωB97M(2) and 0.32 (9.4%) in CCSD(T). On the 3 that burn ligands, the mean absolute error was 1.68 eV (2.7% of the mean size) in ωB97M-V, 1.68 (2.7%) in ωB97M(2) and 0.32 (2.1%) in CCSD(T) (on the 1 that gave a value). No scored case had Rh or Ir.", "enthalpy_at_25_°C_eV": {"CCSD(T)": 24.31, "ωB97M-V": 25.85, "ωB97M(2)": 25.44}}}, "doses": [{"dose": "Ru(dmpd)2", "sum": "Ru(dmpd)2(g) → Ru(s) + 11 H2(g) + 7 C2*", "steps": [{"step": "Ru(dmpd)2(g) → Ru(dmpd)2*", "rev-vdW-DF2": [-4.76, 0.0, 3.7, 3.6, 3.6], "r²SCAN+rVV10": [-5.45, 0.0, 3.7, 3.6, 3.6], "optB88-vdW": [-4.5, 0.0, 3.7, 3.6, 3.6], "RPBE": [-1.31, 0.0, 3.7, 3.6, 3.6]}, {"step": "Ru(dmpd)2* → Ru(CH3C(CH)CHC(CH2)CH3)(dmpd)* + H*", "rev-vdW-DF2": [-1.43, 0.11, 12.8, 12.8, 12.8], "r²SCAN+rVV10": [-1.58, 0.15, 12.4, 12.5, 12.6], "optB88-vdW": [-1.47, 0.13, 12.5, 12.6, 12.7], "RPBE": [-1.51, 0.09, 13.0, 13.0, 13.0], "bonds_at_the_saddle": "C–H 1.39 Å", "log10_prefactor": 13.8}, {"step": "Ru(CH3C(CH)CHC(CH2)CH3)(dmpd)* → Ru(dmpd)* + CH3C(CH)CHC(CH2)CH3*", "rev-vdW-DF2": [-0.47, 1.1, 1.9, 4.0, 5.5], "r²SCAN+rVV10": [-0.51, 1.23, 0.6, 2.9, 4.5], "optB88-vdW": [-0.4, 1.08, 2.2, 4.2, 5.6], "RPBE": [-0.64, 0.8, 5.1, 6.6, 7.7], "bonds_at_the_saddle": "Ru–C 3.05 Å", "log10_prefactor": 13.7}, {"step": "Ru(dmpd)* → Ru* + dmpd*", "rev-vdW-DF2": [-0.26, 0.26, 9.8, 10.3, 10.6], "r²SCAN+rVV10": [-0.3, 0.26, 9.9, 10.3, 10.7], "optB88-vdW": [-0.23, 0.25, 9.9, 10.4, 10.7], "RPBE": [-0.23, 0.39, 8.5, 9.2, 9.7], "bonds_at_the_saddle": "Ru–C 2.69 Å", "log10_prefactor": 12.6}, {"step": "dmpd* → CH3C(CH)CHC(CH2)CH3* + H*", "rev-vdW-DF2": [0.35, 0.79, 6.3, 7.6, 8.5], "r²SCAN+rVV10": [0.31, 0.82, 6.0, 7.3, 8.3], "optB88-vdW": [0.52, 0.83, 5.9, 7.3, 8.2], "RPBE": [0.62, 0.77, 6.6, 7.8, 8.7], "bonds_at_the_saddle": "C–H 1.75 Å", "log10_prefactor": 14.5}, {"step": "CH3C(CH)CHC(CH2)CH3* → CH3C(CH)CHC(CH)CH3* + H*", "times": "2", "rev-vdW-DF2": [-0.36, 0.34, 9.5, 10.1, 10.5], "r²SCAN+rVV10": [-0.39, 0.37, 9.2, 9.8, 10.3], "optB88-vdW": [-0.4, 0.32, 9.7, 10.2, 10.6], "RPBE": [-0.4, 0.32, 9.8, 10.3, 10.7], "bonds_at_the_saddle": "C–H 1.59 Å", "log10_prefactor": 13.1}, {"step": "CH3C(CH)CHC(CH)CH3* → CH3C(C)CHC(CH)CH3* + H*", "times": "2", "rev-vdW-DF2": [-0.78, 0.25, 11.8, 12.1, 12.3], "r²SCAN+rVV10": [-0.95, 0.25, 11.8, 12.1, 12.3], "optB88-vdW": [-0.5, 0.37, 10.5, 11.0, 11.4], "RPBE": [-0.29, 0.34, 10.9, 11.3, 11.6], "bonds_at_the_saddle": "C–H 1.44 Å", "log10_prefactor": 14.3}, {"step": "CH3C(C)CHC(CH)CH3* → CH3C(CH)CHC(C)CH2* + H*", "times": "2", "rev-vdW-DF2": [-0.34, 0.08, 12.6, 12.7, 12.7], "r²SCAN+rVV10": [-0.32, 0.08, 12.6, 12.7, 12.7], "optB88-vdW": [-0.48, 0.12, 12.2, 12.3, 12.4], "RPBE": [-0.63, 0.12, 12.2, 12.3, 12.4], "bonds_at_the_saddle": "C–H 1.42 Å", "log10_prefactor": 13.4}, {"step": "CH3C(CH)CHC(C)CH2* → CH3C(C)CHC(C)CH2* + H*", "times": "2", "rev-vdW-DF2": [-0.95, 0.59, 8.1, 9.0, 9.7], "r²SCAN+rVV10": [-1.08, 0.63, 7.7, 8.7, 9.4], "optB88-vdW": [-0.85, 0.65, 7.5, 8.5, 9.2], "RPBE": [-0.65, 0.65, 7.5, 8.5, 9.2], "bonds_at_the_saddle": "C–H 1.66 Å", "log10_prefactor": 14.2}, {"step": "CH3C(C)CHC(C)CH2* → CH3C(C)CH* + CH2CC*", "times": "2", "rev-vdW-DF2": [0.24, 1.2, 1.1, 3.3, 4.9], "r²SCAN+rVV10": [0.21, 1.31, -0.1, 2.3, 4.0], "optB88-vdW": [0.19, 1.14, 1.6, 3.8, 5.3], "RPBE": [0.02, 1.06, 2.5, 4.5, 5.9], "bonds_at_the_saddle": "C–C 2.06 Å", "log10_prefactor": 13.8}, {"step": "CH3C(C)CH* → CH2C(C)CH* + H*", "times": "2", "rev-vdW-DF2": [0.26, 0.79, 5.4, 6.6, 7.5], "r²SCAN+rVV10": [0.2, 0.78, 5.5, 6.7, 7.6], "optB88-vdW": [0.32, 0.89, 4.4, 5.8, 6.8], "RPBE": [0.4, 0.94, 3.8, 5.3, 6.4], "bonds_at_the_saddle": "C–H 1.50 Å", "log10_prefactor": 13.6}, {"step": "CH2C(C)CH* → CH2C(C)C* + H*", "times": "2", "rev-vdW-DF2": [-0.11, 0.54, 9.0, 9.8, 10.3], "r²SCAN+rVV10": [-0.21, 0.5, 9.4, 10.1, 10.6], "optB88-vdW": [-0.01, 0.66, 7.7, 8.7, 9.4], "RPBE": [0.01, 0.69, 7.4, 8.5, 9.2], "bonds_at_the_saddle": "C–H 1.65 Å", "log10_prefactor": 14.5}, {"step": "CH2C(C)C* → CHC(C)C* + H*", "times": "2", "rev-vdW-DF2": [0.63, 1.08, 3.4, 5.1, 6.3], "r²SCAN+rVV10": [0.61, 1.11, 3.1, 4.9, 6.1], "optB88-vdW": [0.7, 1.19, 2.2, 4.2, 5.5], "RPBE": [0.7, 1.22, 2.0, 4.0, 5.3], "bonds_at_the_saddle": "C–H 1.72 Å", "log10_prefactor": 14.7}, {"step": "CHC(C)C* → CHCC* + C*", "times": "2", "rev-vdW-DF2": [-1.18, 0.61, 7.2, 8.3, 9.1], "r²SCAN+rVV10": [-1.29, 0.68, 6.5, 7.8, 8.6], "optB88-vdW": [-1.16, 0.69, 6.4, 7.6, 8.5], "RPBE": [-1.2, 0.67, 6.6, 7.8, 8.6], "bonds_at_the_saddle": "C–C 1.91 Å", "log10_prefactor": 13.7}, {"step": "CH2CC* → CHCC* + H*", "times": "2", "rev-vdW-DF2": [0.16, 0.85, 5.6, 7.0, 8.0], "r²SCAN+rVV10": [0.1, 0.86, 5.6, 7.0, 8.0], "optB88-vdW": [0.21, 0.94, 4.7, 6.3, 7.4], "RPBE": [0.24, 0.93, 4.9, 6.4, 7.5], "bonds_at_the_saddle": "C–H 1.56 Å", "log10_prefactor": 14.5}, {"step": "CHCC* → C2* + CH*", "times": "4", "rev-vdW-DF2": [-0.59, 1.07, 2.0, 3.9, 5.2], "r²SCAN+rVV10": [-0.72, 1.1, 1.6, 3.6, 5.0], "optB88-vdW": [-0.48, 1.13, 1.3, 3.3, 4.8], "RPBE": [-0.44, 1.18, 0.7, 2.9, 4.4], "bonds_at_the_saddle": "C–C 2.01 Å", "log10_prefactor": 13.3}, {"step": "CH* → C* + H*", "times": "4", "rev-vdW-DF2": [-0.01, 0.87, 5.1, 6.5, 7.5], "r²SCAN+rVV10": [-0.07, 0.88, 5.0, 6.5, 7.5], "optB88-vdW": [0.03, 0.93, 4.4, 6.0, 7.1], "RPBE": [0.01, 0.92, 4.6, 6.1, 7.2], "bonds_at_the_saddle": "C–H 1.57 Å", "log10_prefactor": 14.2}, {"step": "2 C* → C2*", "times": "3", "rev-vdW-DF2": [-0.15, 1.61, -4.4, -1.4, 0.7], "r²SCAN+rVV10": [-0.09, 1.7, -5.4, -2.3, 0.0], "optB88-vdW": [-0.25, 1.46, -2.9, -0.1, 1.8], "RPBE": [-0.17, 1.54, -3.7, -0.8, 1.2], "bonds_at_the_saddle": "C–C 2.25 Å", "log10_prefactor": 12.7}, {"step": "2 H* → H2*, with no saddle by assumption", "times": "11", "note": "Many starts of H2* fell apart as they relaxed on the learned potential PET-MAD, so the simulation lets it split and rejoin with no saddle, beside any path that has one. DFT didn't test that.", "reaction_energy_eV": {"rev-vdW-DF2": 0.68, "r²SCAN+rVV10": 0.75, "optB88-vdW": 0.67, "RPBE": 0.64}}, {"step": "H2* → H2(g)", "times": "11", "rev-vdW-DF2": [0.61, 0.61, 7.9, 9.0, 9.7], "r²SCAN+rVV10": [0.76, 0.76, 6.3, 7.6, 8.5], "optB88-vdW": [0.55, 0.55, 8.5, 9.5, 10.1], "RPBE": [0.41, 0.41, 10.0, 10.7, 11.1], "log10_prefactor": 14.3}, {"step": "Ru* → Ru(s)", "reaction_energy_eV": {"rev-vdW-DF2": -0.42, "r²SCAN+rVV10": -0.42, "optB88-vdW": -0.39, "RPBE": -0.36}}]}, {"dose": "NH3", "sum": "14 NH3(g) + 7 C2* → 14 HCN(g) + 14 H2(g)", "steps": [{"step": "NH3(g) → NH3*", "times": "14", "rev-vdW-DF2": [-1.35, 0.0, 5.3, 5.2, 5.2], "r²SCAN+rVV10": [-1.48, 0.0, 5.3, 5.2, 5.2], "optB88-vdW": [-1.33, 0.0, 5.3, 5.2, 5.2], "RPBE": [-0.85, 0.0, 5.3, 5.2, 5.2]}, {"step": "C2* → 2 C*", "times": "7", "rev-vdW-DF2": [0.15, 1.76, -5.7, -2.5, -0.2], "r²SCAN+rVV10": [0.09, 1.8, -6.2, -2.9, -0.6], "optB88-vdW": [0.25, 1.71, -5.2, -2.1, 0.1], "RPBE": [0.17, 1.71, -5.3, -2.1, 0.1], "bonds_at_the_saddle": "C–C 2.25 Å", "log10_prefactor": 12.9}, {"step": "NH3* → NH2* + H*", "times": "14", "rev-vdW-DF2": [-0.58, 0.84, 4.9, 6.2, 7.1], "r²SCAN+rVV10": [-0.64, 0.86, 4.7, 6.0, 6.9], "optB88-vdW": [-0.56, 0.89, 4.4, 5.8, 6.8], "RPBE": [-0.51, 0.94, 3.9, 5.3, 6.4], "bonds_at_the_saddle": "N–H 1.43 Å", "log10_prefactor": 13.6}, {"step": "NH2* → NH* + H*", "times": "14", "rev-vdW-DF2": [-0.06, 1.15, 3.1, 4.8, 6.1], "r²SCAN+rVV10": [-0.09, 1.19, 2.6, 4.5, 5.8], "optB88-vdW": [0.01, 1.24, 2.1, 4.0, 5.4], "RPBE": [0.1, 1.33, 1.1, 3.2, 4.7], "bonds_at_the_saddle": "N–H 1.51 Å", "log10_prefactor": 14.9}, {"step": "NH* → H* + N*", "times": "14", "rev-vdW-DF2": [-0.24, 1.06, 3.2, 5.0, 6.2], "r²SCAN+rVV10": [-0.35, 1.07, 3.2, 4.9, 6.2], "optB88-vdW": [-0.27, 1.06, 3.2, 4.9, 6.2], "RPBE": [-0.24, 1.09, 2.9, 4.7, 5.9], "bonds_at_the_saddle": "N–H 1.45 Å", "log10_prefactor": 14.3}, {"step": "C* + N* → CN*", "times": "14", "rev-vdW-DF2": [0.02, 1.43, -2.2, 0.5, 2.4], "r²SCAN+rVV10": [0.12, 1.58, -3.7, -0.8, 1.3], "optB88-vdW": [-0.02, 1.38, -1.6, 1.0, 2.8], "RPBE": [0.02, 1.41, -1.9, 0.7, 2.5], "bonds_at_the_saddle": "C–N 2.04 Å", "log10_prefactor": 13.1}, {"step": "CN* + H* → HCN*", "times": "14", "rev-vdW-DF2": [0.41, 0.75, 5.1, 6.5, 7.5], "r²SCAN+rVV10": [0.48, 0.79, 4.7, 6.2, 7.2], "optB88-vdW": [0.4, 0.78, 4.8, 6.2, 7.2], "RPBE": [0.46, 0.76, 5.0, 6.4, 7.4], "bonds_at_the_saddle": "C–H 1.50 Å", "log10_prefactor": 13.1}, {"step": "HCN* → HCN(g)", "times": "14", "rev-vdW-DF2": [2.68, 2.68, -11.1, -6.2, -2.7], "r²SCAN+rVV10": [2.94, 2.94, -13.8, -8.4, -4.7], "optB88-vdW": [2.5, 2.5, -9.2, -4.6, -1.4], "RPBE": [1.76, 1.76, -1.3, 1.9, 4.2], "log10_prefactor": 17.4}, {"step": "2 H* → H2*, with no saddle by assumption", "times": "14", "values": "as above"}, {"step": "H2* → H2(g)", "times": "14", "values": "as above"}]}]}, "competing_reactions": {"fastest_steps_of_each_reactant_and_ligand": {"Ru(dmpd)2*": [{"step": "Ru(dmpd)2* → Ru(CH3C(CH)CHC(CH2)CH3)(dmpd)* + H*", "values": "as above"}, {"step": "Ru(dmpd)2* → Ru(dmpd)* + dmpd*", "note": "Its top is the highest of several saddles.", "rev-vdW-DF2": [-2.25, 0.26, 10.1, 10.5, 10.7], "r²SCAN+rVV10": [-2.39, 0.33, 9.4, 9.9, 10.2], "optB88-vdW": [-2.39, 0.22, 10.5, 10.8, 11.0], "RPBE": [-2.77, 0.17, 11.0, 11.2, 11.4], "bonds_at_the_saddle": "Ru–C 2.20 Å", "log10_prefactor": 12.7}, {"step": "Ru(dmpd)2* → Ru(CH3C(CH2)CHC(CH2)CH2)(dmpd)* + H*", "rev-vdW-DF2": [-1.42, 0.75, 5.8, 7.0, 7.8], "r²SCAN+rVV10": [-1.6, 0.79, 5.4, 6.6, 7.5], "optB88-vdW": [-1.44, 0.78, 5.5, 6.7, 7.6], "RPBE": [-1.55, 0.64, 7.0, 7.9, 8.6], "bonds_at_the_saddle": "C–H 1.44 Å", "log10_prefactor": 13.6}, {"step": "Ru(dmpd)2* → Ru(dmpd)2(g)", "rev-vdW-DF2": [4.76, 4.76, -34.1, -25.0, -18.6], "r²SCAN+rVV10": [5.45, 5.45, -41.4, -31.0, -23.8], "optB88-vdW": [4.5, 4.5, -31.3, -22.7, -16.7], "RPBE": [1.31, 1.31, 2.7, 5.4, 7.2], "log10_prefactor": 16.9}], "NH3*": [{"step": "NH3* + N* → NH2* + NH*", "rev-vdW-DF2": [-0.33, 0.78, 5.1, 6.3, 7.1], "r²SCAN+rVV10": [-0.29, 0.82, 4.7, 5.9, 6.8], "optB88-vdW": [-0.29, 0.83, 4.6, 5.9, 6.7], "RPBE": [-0.27, 0.97, 3.1, 4.6, 5.7], "bonds_at_the_saddle": "N–H 1.21 Å, N–H 1.41 Å", "log10_prefactor": 13.1}, {"step": "NH3* → NH2* + H*", "values": "as above"}, {"step": "NH3* + NH* → 2 NH2*", "rev-vdW-DF2": [-0.52, 0.98, 3.0, 4.5, 5.6], "r²SCAN+rVV10": [-0.55, 1.02, 2.5, 4.2, 5.3], "optB88-vdW": [-0.57, 0.93, 3.5, 5.0, 6.0], "RPBE": [-0.61, 1.01, 2.7, 4.3, 5.4], "bonds_at_the_saddle": "N–H 1.26 Å, H–N 1.35 Å", "log10_prefactor": 13.1}, {"step": "NH3* → NH3(g)", "rev-vdW-DF2": [1.35, 1.35, 1.7, 4.0, 5.6], "r²SCAN+rVV10": [1.48, 1.48, 0.3, 2.8, 4.6], "optB88-vdW": [1.33, 1.33, 1.9, 4.1, 5.7], "RPBE": [0.85, 0.85, 7.1, 8.4, 9.3], "log10_prefactor": 15.8}], "dmpd*": [{"step": "dmpd* → CH3C(CH)CHC(CH2)CH3* + H*", "values": "as above"}, {"step": "dmpd* → CH3C(CH2)CHC(CH2)CH2* + H*", "rev-vdW-DF2": [-0.07, 0.77, 6.0, 7.2, 8.1], "r²SCAN+rVV10": [-0.17, 0.78, 5.9, 7.1, 8.0], "optB88-vdW": [0.03, 0.84, 5.2, 6.5, 7.5], "RPBE": [0.08, 0.9, 4.6, 6.0, 7.1], "log10_prefactor": 13.9}]}, "the_precursor_alone": {"about": "One dose and purge of the precursor on the clean face at 400 °C, in rev-vdW-DF2's simulation.", "gases_given_off_less_taken_up_per_nm2": {"H2(g)": 14, "Ru(dmpd)2(g)": -1.4, "Hdmpd(g)": 0.16}, "left_on_each_nm2": {"C2*": 8.9}, "one_of_its_routes": "Ru(dmpd)2(g) → Ru(s) + 11 H2(g) + 7 C2*", "steps": [{"step": "Ru(dmpd)2(g) → Ru(dmpd)2*", "values": "as above"}, {"step": "Ru(dmpd)2* → Ru(CH3C(CH)CHC(CH2)CH3)(dmpd)* + H*", "values": "as above"}, {"step": "Ru(CH3C(CH)CHC(CH2)CH3)(dmpd)* → Ru(dmpd)* + CH3C(CH)CHC(CH2)CH3*", "values": "as above"}, {"step": "Ru(dmpd)* → Ru* + dmpd*", "values": "as above"}, {"step": "dmpd* → CH3C(CH)CHC(CH2)CH3* + H*", "values": "as above"}, {"step": "CH3C(CH)CHC(CH2)CH3* → CH3C(CH)CHC(CH)CH3* + H*", "times": "2", "values": "as above"}, {"step": "CH3C(CH)CHC(CH)CH3* → CH3C(C)CHC(CH)CH3* + H*", "times": "2", "values": "as above"}, {"step": "CH3C(C)CHC(CH)CH3* → CH3C(CH)CHC(C)CH2* + H*", "times": "2", "values": "as above"}, {"step": "CH3C(CH)CHC(C)CH2* → CH3C(C)CHC(C)CH2* + H*", "times": "2", "values": "as above"}, {"step": "CH3C(C)CHC(C)CH2* → CH3C(C)CH* + CH2CC*", "times": "2", "values": "as above"}, {"step": "CH3C(C)CH* → CH2C(C)CH* + H*", "times": "2", "values": "as above"}, {"step": "CH2C(C)CH* → CH2C(C)C* + H*", "times": "2", "values": "as above"}, {"step": "CH2C(C)C* → CHC(C)C* + H*", "times": "2", "values": "as above"}, {"step": "CHC(C)C* → CHCC* + C*", "times": "2", "values": "as above"}, {"step": "CH2CC* → CHCC* + H*", "times": "2", "values": "as above"}, {"step": "CHCC* → C2* + CH*", "times": "4", "values": "as above"}, {"step": "CH* → C* + H*", "times": "4", "values": "as above"}, {"step": "2 C* → C2*", "times": "3", "values": "as above"}, {"step": "2 H* → H2*, with no saddle by assumption", "times": "11", "values": "as above"}, {"step": "H2* → H2(g)", "times": "11", "values": "as above"}, {"step": "Ru* → Ru(s)", "values": "as above"}]}, "by_thermodynamics": {"about": "Each reactant's most favourable overall reaction by itself or with the film, whatever its rate, among the calculated solids and this network's gases, by rev-vdW-DF2's free energy at 300 °C.", "Ru(dmpd)2": {"reaction": "Ru(dmpd)2(g) → Ru(s) + 17/2 C(s) + 11/2 CH4(g)", "electronic energy, and free energy at 200, 300 and 400 °C with each gas at 1 bar, in eV": {"rev-vdW-DF2": [-5.66, -8.75, -9.32, -9.88], "r²SCAN+rVV10": [-5.77, -8.85, -9.43, -9.98], "optB88-vdW": [-5.76, -8.85, -9.42, -9.97], "RPBE": [-5.35, -8.43, -9.01, -9.56]}, "agreement": "The functionals agree on the sign at 300 °C, where they differ by up to 0.42 eV, or 5% of its mean size."}, "NH3": {"reaction": "NH3(g) → 3/2 H2(g) + 1/2 N2(g)", "electronic energy, and free energy at 200, 300 and 400 °C with each gas at 1 bar, in eV": {"rev-vdW-DF2": [0.84, -0.01, -0.12, -0.24], "r²SCAN+rVV10": [0.99, 0.14, 0.03, -0.09], "optB88-vdW": [0.77, -0.08, -0.19, -0.31], "RPBE": [0.8, -0.05, -0.16, -0.28]}, "agreement": "The functionals disagree on the sign at 300 °C, where they differ by up to 0.22 eV, or 176% of its mean size."}}, "decomposition_in_the_gas": {"method": "Single points in Gaussian bases in our DFT code, on PBE0-D3(BJ) structures, for the single steps that a search with the learned potential OrbMol-v2 found likeliest. Saddles have transition-state theory's rates, and bonds that break without one a ceiling, from rejoining at every collision. The rates are for 10 Pa of the vapour in 100 Pa of N2, and are forward ones alone, so less is lost where the products rejoin. Surfaces, chains and routes of several steps aren't counted, and can be far faster. Against 5 measured rates of silanes' and aluminium alkyls' eliminations at high pressure, the rates were off by a mean factor of 18.1 in ωB97M-V, 19.8 in PBE0-D3(BJ) and 86.0 in r²SCAN-D4. As free-energy barriers, in ωB97M-V, 8 differences between them of over 0.2 eV (0.68 on average) were 29% off, and 100% had the right sign. So ωB97M-V missed our pass mark (tenfold, with differences under 50% off and 85% right in sign). No transition metal's rate was checked, nor the slowing at low pressure. These rates aren't in the simulation.", "Ru(dmpd)2": {"fastest_at_400_°C": "Ru(dmpd)2 → Ru(CH3C(CH2)CHC(CH2)CH2) + Hdmpd", "log10 of a ceiling on the calculated channels' forward rate per second at 200, 300 and 400 °C": {"ωB97M-V": [-21.6, -14.0, -8.7], "PBE0-D3(BJ)": [-21.3, -13.8, -8.5], "r²SCAN-D4": [-21.9, -14.2, -8.9], "ωB97M(2)": [-26.0, -18.2, -12.5], "CCSD(T)": [-24.2, -16.2, -10.5]}}, "NH3": {"fastest_at_400_°C": "NH3 → NH2 + H", "log10 of a ceiling on the calculated channels' forward rate per second at 200, 300 and 400 °C": {"ωB97M-V": [-38.2, -29.6, -23.6], "PBE0-D3(BJ)": [-36.8, -28.6, -22.7], "r²SCAN-D4": [-36.3, -28.1, -22.3], "ωB97M(2)": [-38.4, -29.8, -23.8], "CCSD(T)": [-37.9, -29.4, -23.5]}}}}, "simulated_growth": {"about": "Simulated every 25 °C. Growth is the metal's atoms a nm² in the last cycle, and counts from 0.15. It's unlimited, as in chemical vapour deposition, if it's over 30 or if a dose of the precursor by itself still deposits over a quarter as much after 200 to 1,900 s of it, on the shared steps, which lack any traps or routes that this cycle's add. That deposit may then still be changing, by tenfold or more. What one reactant deposits otherwise is named at about that share, and etching is a net loss of the metal. Such rates assume an endless supply of gas. Self-limited growth needn't be saturated, since the cycle may clear the residues that stop a reactant by itself. A window is where growth is self-limited, the metal's share of the deposit is within 9 at.% of the film's, the precursor doesn't go on depositing with its residues, and no foreign solid is named. One is named only if it's favoured at the end of every dose (in unlimited growth, of the precursor's), among the elements and the incomplete set of compounds, nearly all binary, that were calculated. The face also has to hold over one atom a nm² of each of its foreign elements, even if only in whole ligands, so a solid may be favoured within a window too. Of several, the one that gains most for each of its atoms is named, though another may be more stable. Wherever growth passed those tests as self-limited, up to five cycles were also run with the precursor's dose 100 times as long, and likewise with that of any co-reactant with Al or Zn. The precursor's part of a deposit is its metal, and that co-reactant's is all the rest. Unless that part was then under 4.5 atoms a nm², or under 7.5 times the usual growth, whole runs followed with the dose 10 and 100 times as long, and one that swings gives its mean. A rise from one length to the next is steep if each usual dose's length adds over 0.15 atoms a nm², and over a quarter of the usual growth. Growth doesn't count as self-limited where that part passes 45 atoms a nm² (80 for the precursor on a metal, with a co-reactant of Si or B, or with one of Al or Zn where the precursor alone deposits under 0.15) with or after a steep rise, even if it then levels off. Where the hundredfold dose gave under 45, but over 13.5 and over 22.5 times the usual growth, a dose 1,000 times as long was run too, which counts only if its own rise is steep. All those runs start from the clean face, which a longer dose can poison sooner, so a rise can be missed. The amounts are given up to 400 °C, and not for the further runs. All four functionals put every checked deposition from a halide, a carbonyl or RuO4 too far uphill, by about half of its enthalpy's mean size, so a lack of growth, or etching, may be false even where they agree.", "doubt": "In the model all sites are alike, and each fragment and top has the best place that was found, so on this face every site can act as the step's edge, and the terraces have no paths of their own. As the precursor lands, a ligand already lets go of much of its hold on the metal, so its binding includes that, and its first barriers aren't those of the whole molecule. Whether a search finds such a form is partly chance, and can make similar precursors' binding differ by over 2 eV. The precursor's carbon has no sink in the model's main runs, so any that stays shuts the face, and limits the growth by assumption. A lack of deposition by the precursor alone, or a window's upper end, is therefore no sign that it's stable. In the other limit, if its carbon can also become graphite with no barrier, which may be too easy, the precursor alone first goes on depositing at 175 °C in rev-vdW-DF2. Only bare C atoms and chains become graphite, so any other fragments can jam the face, and delay that by over 100 K. ", "rev-vdW-DF2": {"outcomes": {"50 to 450 °C": "no growth of Ru, with solid C favoured", "475 °C": "self-limited growth, with solid C favoured", "500 to 650 °C": "self-limited growth"}, "°C": [100, 150, 200, 250, 300, 350, 400], "Ru in a cycle": [0, 0, 0, 0, 0, 0, 0.009], "Ru from the precursor alone, with no sink for its carbon": [0.0058, 0, 0, 0, 0, 0, 0], "Ru from the precursor alone, if its residues can form solids, and its carbon graphite, with no barrier": [0.0087, 0, 6.5, 6.1, 17, 140, 960], "C left in broken ligands by its first dose": [10, 17, 17, 17, 18, 18, 18], "at_400_°C_where_the_cycles_give_no_growth": {"left_on_each_nm2": {"C2*": 8.8, "N*": 0.68}, "most_limiting_step": "CHC* → CH* + C*, in the dose and purge of NH3. Its barrier on the bare face is 1.33 eV. Made ten times faster both ways, it raises the growth a few cycles later from 0.009 to 0.075, the most of 44 tried that pile up no residue. Over the last 20 of 200 more cycles the mean growth is 0.075 with that haste, and 0.009 without."}}, "r²SCAN+rVV10": {"outcomes": {"50 to 475 °C": "no growth of Ru, with solid C favoured", "500 to 650 °C": "self-limited growth"}, "°C": [100, 150, 200, 250, 300, 350, 400], "Ru in a cycle": [0.026, 0, 0, 0, 0, 0, 0], "Ru from the precursor alone, with no sink for its carbon": [0.016, 0, 0, 0, 0, 0, 0], "Ru from the precursor alone, if its residues can form solids, and its carbon graphite, with no barrier": [0.012, 0, 0.099, 5.6, 7.2, 28, 200], "still_changing_in_the_last_cycle": "100 °C", "C left in broken ligands by its first dose": [8.2, 12, 18, 18, 18, 18, 18], "at_400_°C_where_the_cycles_give_no_growth": {"left_on_each_nm2": {"C2*": 8.9, "N*": 1.1}, "most_limiting_step": "CHC* → CH* + C*, in the dose and purge of NH3. Its barrier on the bare face is 1.33 eV. Made ten times faster both ways, it raises the growth a few cycles later from 0.0024 to 0.021, the most of 44 tried that pile up no residue. Over the last 20 of 200 more cycles the mean growth is 0.021 with that haste, and 0.0024 without."}}, "optB88-vdW": {"outcomes": {"50 °C": "self-limited growth, with solid C favoured", "75 to 425 °C": "no growth of Ru, with solid C favoured", "450 °C": "self-limited growth, with solid C favoured", "475 to 650 °C": "self-limited growth"}, "°C": [100, 150, 200, 250, 300, 350, 400], "Ru in a cycle": [0, 0, 0, 0, 0, 0, 0.021], "Ru from the precursor alone, with no sink for its carbon": [0, 0, 0, 0, 0, 0, 0], "Ru from the precursor alone, if its residues can form solids, and its carbon graphite, with no barrier": [0, 0.014, 6.3, 4.8, 8.6, 65, 480], "still_changing_in_the_last_cycle": "50 to 75 °C", "earlier_cycles_that_did_grow_where_the_last_doesn't,_if_ten_or_more": {"75 °C": 31}, "C left in broken ligands by its first dose": [17, 18, 18, 18, 18, 18, 18]}, "RPBE": {"outcomes": {"50 to 350 °C": "no growth of Ru, with solid C favoured", "375 to 400 °C": "no growth of Ru", "425 to 650 °C": "self-limited growth"}, "°C": [100, 150, 200, 250, 300, 350, 400], "Ru in a cycle": [0, 0, 0, 0, 0, 0, 0.052], "Ru from the precursor alone, with no sink for its carbon": [0, 0, 0, 0, 0, 0, 0], "Ru from the precursor alone, if its residues can form solids, and its carbon graphite, with no barrier": [0, 0, 0.61, 1.7, 8.5, 390, 1000], "C left in broken ligands by its first dose": [18, 18, 17, 17, 17, 16, 13], "at_400_°C_where_the_cycles_give_no_growth": {"left_on_each_nm2": {"C2*": 5.6, "N*": 0.79, "Ru*": 0.073}, "most_limiting_step": "C2* → 2 C*, in the dose and purge of NH3. Its barrier on the bare face is 1.71 eV. Made ten times faster both ways, it raises the growth a few cycles later from 0.052 to 0.32, the most of 26 tried that pile up no residue. Over the last 20 of 200 more cycles the mean growth is 0.32 with that haste, and 0.052 without."}}, "rev-vdW-DF2, if every adsorbate crowds every other": {"50 to 550 °C": "no growth of Ru, with solid C favoured", "575 to 600 °C": "self-limited growth, with solid C favoured", "625 to 650 °C": "self-limited growth"}}, "one_simulated_cycle": {"about": "Cycle 4 of rev-vdW-DF2's simulation at 475 °C, on each nm². Only the largest amounts are given.", "doses": [{"dose": "Ru(dmpd)2", "gases_given_off_less_taken_up": {"H2(g)": 5.4, "Ru(dmpd)2(g)": -0.5, "N2(g)": 0.035, "Hdmpd(g)": 0.018}, "left_after_its_purge": {"C2*": 8.9, "N*": 0.057, "Ru*": 0.051}}, {"dose": "NH3", "gases_given_off_less_taken_up": {"H2(g)": 1800000, "NH3(g)": -1200000, "N2(g)": 610000, "HCN(g)": 6.9}, "left_after_its_purge": {"C2*": 5.4, "N*": 0.13, "Ru*": 0.051}}]}, "simulated_window_up_to_400_°C": {"rev-vdW-DF2": "none", "r²SCAN+rVV10": "none", "optB88-vdW": "none", "RPBE": "none", "agreement": "No functional has one.", "rev-vdW-DF2, if every adsorbate crowds every other": "none", "self-limited growth, without the window's other conditions": {"rev-vdW-DF2": "none", "r²SCAN+rVV10": "none", "optB88-vdW": "50 °C", "RPBE": "none"}}}